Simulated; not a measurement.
{"formula": "Ba6SrMg", "space_group": "I4/mmm", "property": "Bader charges", "method": {"name": "r²SCAN, with Bader's analysis of the density", "program": "our DFT code", "known_error": "In our tests on over 100 crystals, our DFT code's and VASP's mean charges of an element differed by 0.01 e in the median, and by about 0.3 e at most, in perchlorates, where our DFT code's match a calculation with all the electrons."}, "notes": ["Sites are numbered by element in the order of the structure's list, and are given only where an element's atoms differ by 0.05 e or more.", "A Bader charge is not an oxidation state: in a salt it's usually smaller, and in an alloy it also counts how the atoms share the space.", "Our own script averages the atoms' charges, and gives any maximum of the density on a bond between two like atoms of a non-metal or metalloid to those atoms."], "caution": "Some of these results are doubtful; see the notes after them.", "structure": {"cell": {"a": 6.726, "c": 20.812}, "sites": [["Ba", "4e", 0, 0, 0.2485], ["Ba", "8g", 0, 0.5, 0.1071], ["Sr", "2a", 0, 0, 0], ["Mg", "2b", 0, 0, 0.5]], "relaxed_in": "r²SCAN", "starting_structure": "a calculated one from the Alexandria database"}, "values": {"mean_charges_e": null}, "ground_state": {"method": "r²SCAN", "program": "our DFT code", "energy_above_hull_meV_per_atom": 61, "magnetic_order": "ferrimagnetic"}, "notes_on_the_results": {"notes": ["A run for this analysis departs from the ground state's: a moment differs by 0.40 μB. So one of the two isn't converged, or they are in different states. For that reason its figures, which follow, don't count as the crystal's values.", "Bader charges, in e, as each element's mean: Ba +0.32, Sr −0.31 and Mg −1.61.", "Where an element's atoms differ, their charges by site are: Ba1 +0.08 and Ba2 +0.44.", "The atoms' regions have mean volumes, in Å³, of: Ba 56.8, Sr 58.6 and Mg 71.3.", "The remaining notes are on the crystal's structure and ground state.", "DFT often gives a metal weak moments that the real one lacks, so this one's may not be real."]}, "run_times": {"this_property": ["Our DFT code, r²SCAN single point with Bader charges (16 atoms, 128 k-points, spin-polarised): 22 min on 16 vCPUs (AMD EPYC).", "Our DFT code, r²SCAN single point with Bader charges (16 atoms, 128 k-points, spin-polarised): 65 min on 32 vCPUs (AMD EPYC).", "Together these used 41 vCPU-hours."]}}